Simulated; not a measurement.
{"formula": "BiCu5S4", "space_group": "Pmmn", "property": "relaxed structure and formation energy", "method": {"name": "r²SCAN", "program": "our DFT code", "known_error": "On compounds other than oxides and halides in our tests, it missed measured formation enthalpies by 0.06 eV per atom and volumes by 1.6% on average. Its competing phases and elements may have used any of our builds. Put on one zero, their energies agreed within 0.13 meV per atom in nine of ten, but about one magnetic run in fifty ended in another state."}, "notes": ["The values with spin–orbit coupling rest on a further run, with no atom moved. All the others leave it out. In our tests on six compounds, our DFT code and VASP differed by 0.01 eV per atom on average in the coupling's effect on the formation energy. The states at the Fermi level that it has with the coupling are averaged over about 0.1 eV.", "The hull is built from a list of measured and predicted phases of these elements, in the same method. Most of those were relaxed by a learned potential and then loosely by DFT, which in a few left the potential's cell as it was.", "In our tests the cohesive energies of 22 transition metals missed by 0.4 eV per atom on average, and a compound carries its elements' errors in proportion.", "Without spin–orbit coupling, which lowers free atoms of Tl, Pb, Bi and Po, the cohesive energy is too high.", "A label such as Cu1 counts that element's sites, in the structure's order.", "The formation energy is relative to rhombohedral Bi, fcc Cu and orthorhombic S₈.", "Our list of phases has no other structure of this formula, so none was compared.", "r²SCAN puts Cu's and Ag's filled d levels too high, so such a compound's gap is typically 0.6 to 1.1 eV too narrow, and can close."], "caution": "Some of these results are doubtful; see the notes after them.", "values": {"formation_energy_eV_per_atom": -0.179, "energy_above_hull_meV_per_atom": 98, "cohesive_energy_eV_per_atom": 3.54, "band_gap_eV": 0.06, "gap_is_direct": false, "least_direct_gap_eV": 0.22, "density_g_per_cm3": 5.87, "volume_Å3_per_atom": 18.53, "magnetic_order": "none", "formation_energy_with_spin_orbit_eV_per_atom": -0.16, "band_gap_with_spin_orbit_eV": 0.0, "states_at_fermi_level_with_spin_orbit_per_eV_per_atom": 0.04, "dimensions_of_bonding": 3, "is_polar": false, "nearest_neighbours_Å": {"Cu–S": 2.2, "Bi–S": 2.64}, "neighbours": {"Bi": "4 S (2 at 2.64 and 2 at 2.98 Å, the nearest two 94° apart) and 4 Cu at 3.04 Å", "Cu1": "4 S (2 at 2.28 and 2 at 2.33 Å) [CuS₄ tetrahedron]", "Cu2": "3 S (1 at 2.20, 1 at 2.28 and 1 at 2.40 Å), 1 Cu at 2.55 Å and 1 Bi at 3.04 Å [CuS₃, with angles of 106, 114 and 138°]", "S1": "5 Cu (2 at 2.28, 1 at 2.33 and 2 at 2.40 Å) and 1 Bi at 2.98 Å", "S2": "3 Cu (2 at 2.20 and 1 at 2.28 Å) and 1 Bi at 2.64 Å"}, "lowest_mixture_of_other_formulas": [{"formula": "Cu3S2", "space_group": "P-42_1m", "share_of_atoms": 0.5, "formation_energy_eV_per_atom": -0.267, "structure_is_by_analogy": true}, {"formula": "BiCuS2", "space_group": "Pnma", "share_of_atoms": 0.4, "formation_energy_eV_per_atom": -0.361, "structure_is_from": "the Materials Project"}, {"formula": "Cu", "share_of_atoms": 0.1}], "energy_above_that_mixture_meV_per_atom": 98}, "structure": {"origin_choice": 2, "cell": {"a": 7.63, "b": 9.546, "c": 5.088}, "sites": [["Bi", "2a", 0.25, 0.25, 0.1654], ["Cu", "2b", 0.25, 0.75, 0.7302], ["Cu", "8g", 0.0275, 0.0737, 0.7956], ["S", "4e", 0.25, 0.5482, 0.9893], ["S", "4f", 0.5028, 0.25, 0.5201]], "relaxed_in": "r²SCAN", "before_relaxation": {"source": "a calculated one from the Alexandria database", "space_group": "Pmmn", "origin_choice": 2, "cell": {"a": 7.689, "b": 9.275, "c": 5.359}, "sites": [["Bi", "2a", 0.25, 0.25, 0.1869], ["Cu", "2b", 0.25, 0.75, 0.7165], ["Cu", "8g", 0.0421, 0.0786, 0.8067], ["S", "4e", 0.25, 0.5546, 0.9982], ["S", "4f", 0.505, 0.25, 0.5276]]}}, "notes_on_the_results": {"notes": ["DFT reaches this structure both by itself and after a learned potential has taken the relaxation's first steps. No distortion of lower symmetry was looked for, except any that an order of spins or orbitals brings, so the crystal may be unstable against one.", "With a gap as narrow as this crystal's, r²SCAN can put the wrong valley lowest, as it does in Ge.", "Through its 4 S, Bi shares corners with 16 Cu. Through its 4 S, Cu1 shares corners with 4 Bi and 12 Cu (Cu–S–Cu 100 to 116°). Through its 3 S, Cu2 shares an edge with 1 Cu, and corners with 3 Bi and 8 Cu (Cu–S–Cu 96 to 155°).", "No moments survive from a start with parallel spins.", "The band gap is indirect, from a point near k = (0, 0, 0.17) to a point near k = (0.21, 0, 0). At their nearest, the two edges' k-points lie 0.27 Å⁻¹ apart. The least direct gap lies at a point near k = (0.19, 0.03, 0). Here k is in the reciprocal axes of the conventional cell.", "With spin–orbit coupling any gap is at most 0.02 eV."]}, "run_times": {"relaxation_and_ground_state": ["The learned potential PET-MAD, first guess at the structure, which DFT may not use (20 atoms): 21 s on 4 vCPUs (AMD EPYC).", "Our DFT code, r²SCAN single point, 7 runs (20 atoms): from 14 s (36 k-points) to 37 s (45 k-points, spin-polarised) on 4 vCPUs, summing to 2.6 min.", "Our DFT code, r²SCAN single point (20 atoms, 128 k-points): 13 s on 16 vCPUs (AMD EPYC).", "Our DFT code, r²SCAN relaxation (20 atoms, 48 k-points, 10 steps): 25 s on 16 vCPUs (AMD EPYC).", "Our DFT code, r²SCAN relaxation (20 atoms, 24 k-points, 7 steps): 28 s on 4 vCPUs (AMD EPYC).", "Our DFT code, r²SCAN single point with band energies, 3 runs (20 atoms, 72 k-points): from 11 s (bands at 25 k-points) to 21 s (bands at 89 k-points) on 16 vCPUs (AMD EPYC), summing to 46 s.", "Our DFT code, r²SCAN single point with band energies (20 atoms, 72 k-points, bands at 7 k-points): 24 s on 4 vCPUs (AMD EPYC).", "Our DFT code, r²SCAN+SOC single point with band energies (20 atoms, 36 k-points, bands at 16 k-points): 24 s on 16 vCPUs (AMD EPYC).", "Our DFT code, r²SCAN+SOC single point with density of states (20 atoms, 64 k-points, 512-point k-mesh for the density of states): 8.4 min on 16 vCPUs (AMD EPYC).", "Together these used 3.0 vCPU-hours."]}}